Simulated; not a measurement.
{"material": "amorphous Si₆₁Ga₃₉ oxide", "nominal_atomic_percent": {"Ga": 13.9, "O": 64.35, "Si": 21.75}, "how_its_cells_were_made": "The learned potential PET-MAD-S 1.6 cooled 6 melts of about 101 atoms (starting temperature 4000 to 4500 K) at 88 to 98 K/ps, with its pressure corrected to DFT's, to 45% of their starting temperature, and then to 300 K in a few ps. VASP, in r²SCAN+rVV10 without spin, then relaxed each glass's atoms and volume at 0 K. Springs kept the hot anions from pairing. So fast a quench leaves more disorder than a real glass has, and the composition may really crystallise or unmix.", "cell": "Number 4 of 6. One cell's values scatter about the glass's.", "atoms_in_the_cell": {"Ga": 14, "O": 65, "Si": 22}, "structure": {"method": "A learned potential's quench, last relaxed in r²SCAN+rVV10 by our DFT code.", "cubic_cell_side_angstrom": 11.341, "positions_angstrom": {"Ga": [[11.23, 1.78, 1.23], [10.79, 8.93, 2.69], [0.65, 5.69, 10.01], [4.52, 3.36, 6.81], [5.71, 5.08, 2.93], [3.2, 6.89, 0.71], [6.74, 0.69, 10.45], [2.7, 1.26, 6.32], [1.63, 4.49, 7.48], [6.75, 6.88, 5.0], [8.4, 4.87, 0.54], [8.65, 9.21, 4.54], [8.8, 6.51, 2.71], [3.47, 0.01, 9.21]], "O": [[6.99, 10.26, 10.3], [4.94, 0.98, 9.87], [10.12, 11.22, 8.09], [1.09, 8.77, 3.33], [0.74, 1.59, 8.16], [5.37, 0.83, 3.24], [0.26, 3.53, 1.68], [2.73, 1.9, 9.77], [10.42, 6.18, 10.74], [4.1, 7.55, 6.21], [9.6, 7.8, 3.63], [2.11, 6.3, 10.85], [0.4, 6.13, 8.23], [3.1, 5.59, 7.65], [3.64, 8.36, 3.8], [10.8, 8.65, 7.87], [8.64, 1.25, 4.09], [8.27, 9.38, 8.11], [2.89, 10.76, 3.03], [5.04, 6.24, 4.28], [5.88, 4.3, 6.18], [4.34, 5.6, 1.42], [2.0, 8.06, 7.67], [6.87, 7.75, 9.63], [5.24, 3.45, 3.38], [1.12, 3.95, 9.31], [8.32, 3.41, 5.64], [9.71, 10.32, 3.26], [7.26, 5.94, 3.42], [0.71, 4.56, 5.92], [5.13, 10.31, 1.32], [4.86, 3.28, 8.59], [2.4, 6.15, 4.58], [8.75, 3.82, 10.55], [4.4, 1.92, 5.46], [5.35, 5.72, 10.3], [9.81, 2.57, 8.53], [7.78, 4.18, 8.11], [6.99, 8.62, 4.69], [3.04, 2.01, 3.18], [10.78, 8.22, 1.05], [0.79, 0.73, 2.4], [9.16, 8.63, 10.42], [4.49, 3.38, 11.18], [7.48, 1.81, 9.31], [4.38, 7.67, 8.75], [9.53, 1.13, 1.53], [2.7, 3.02, 6.97], [0.07, 5.54, 3.56], [6.39, 1.26, 0.79], [9.58, 9.88, 5.88], [0.32, 1.75, 10.81], [2.96, 8.7, 1.38], [7.49, 10.91, 2.42], [10.27, 1.66, 6.13], [7.76, 6.02, 6.21], [4.73, 8.01, 11.27], [8.47, 6.79, 0.85], [6.59, 4.62, 1.08], [9.39, 4.81, 2.15], [1.63, 0.71, 4.99], [3.33, 10.17, 10.55], [10.37, 3.16, 3.99], [3.19, 11.31, 7.49], [0.3, 7.15, 5.8]], "Si": [[3.72, 7.06, 4.73], [2.01, 0.77, 3.42], [10.51, 1.39, 7.69], [6.07, 0.2, 1.94], [9.38, 2.38, 4.99], [1.13, 2.32, 9.59], [4.3, 2.5, 9.83], [5.2, 4.76, 0.24], [5.38, 7.29, 9.9], [7.82, 9.07, 9.62], [7.44, 4.46, 6.55], [0.49, 7.53, 7.38], [2.56, 9.21, 2.98], [9.77, 7.51, 0.04], [8.9, 0.33, 2.76], [0.84, 5.84, 4.98], [4.12, 9.51, 0.41], [3.36, 7.17, 7.6], [8.41, 3.1, 9.15], [9.7, 9.78, 7.46], [10.78, 4.21, 2.85], [4.54, 2.09, 3.82]]}}, "density": {"method": "The volume that VASP's r²SCAN+rVV10 gave after the learned potential's quench.", "known_error": "It was 4% from the measured density (root mean square) in 45 oxide glasses and dense films.", "g_per_cm3": 3.0}, "thermal_conductivity": {"method": "Calculated by the harmonic theory of Allen and Feldman, in r²SCAN+rVV10 without spin, by our plane-wave PAW DFT code. That relaxed the cell's atoms again at its volume, to 0.003 eV/Å, and found its force constants by perturbation theory, at 500 eV and Γ. They were interpolated to 4×4×4 wavevectors, with the long-ranged forces of the Born charges. A mode's diffusivity sums its couplings to the others by the heat flux, and we gave that sum's delta function a Gaussian's standard deviation of 1.3 meV, which is four spacings of the lower half of the modes. The modes have Bose–Einstein statistics, and the structure is frozen at every temperature. Anharmonicity, the long free paths of sound waves, any electrons' heat and a film's interfaces are left out.", "known_error": "It usually reads low, and it failed its check on films. For about 55 bulk oxide glasses at room temperature, it gave a median 0.8 of the measured value, and 0.65 to 1.1 for eight in ten. About a quarter of those were measured as diffusivities, which we multiplied by our own heat capacities. For 19 oxide and nitride films the median was 0.8 too, but that range was 0.5 to 1.6, and it predicted the changes between one laboratory's films no better than assuming none. In–Zn and In–Ga–Zn oxides read 0.45 to 0.75, and no oxide of Hf or Zr could be checked. Other temperatures are nearly unchecked, and the cold values can be much lower still, as Si₃N₄'s was at 100 K.", "cautions": ["Some of these results are doubtful; see the notes after them."], "at_300_k_w_per_m_k": 0.691, "along_x_y_and_z_at_300_k_w_per_m_k": [0.67, 0.68, 0.723], "by_temperature_w_per_m_k": {"100 K": 0.401, "150 K": 0.52, "200 K": 0.597, "250 K": 0.651, "300 K": 0.691, "400 K": 0.747, "500 K": 0.782, "600 K": 0.805}, "notes_on_the_results": {"cautions": ["In this cell, some interpolated modes away from Γ are imaginary, and are left out."]}}, "dielectric_response": {"method": "Perturbation theory in r²SCAN+rVV10 by our DFT code, on a shifted 2×2×2 mesh, with the ions' part from the harmonic modes at Γ. One soft mode can dominate that part in a cell.", "known_error": "These weren't themselves checked against measurements. In 356 oxide cells both constants were a median 2% above those of a method in VASP, whose static constant erred by about 25% against measured oxides. That one was 1.6 to 1.8 times too high for five of nine films with much La or Zr, and only 0.4 to 0.6 of the four highest measured constants, those of Nb₂O₅, SrTa₂O₆, LaLuO₃ and a bismuth borate.", "electronic_dielectric_constant": 2.45, "static_dielectric_constant": 5.54, "mean_born_charges_e": {"Ga": 2.73, "O": -1.69, "Si": 3.26}}, "run_times": ["r²SCAN+rVV10 relaxation, perturbation theory with a field and Allen–Feldman sums in our DFT code (101 atoms): 543 s on 16 vCPUs (AMD EPYC)."]}